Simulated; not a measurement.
{"formula": "Ag2VO2(PO4)", "space_group": "C2/m", "property": "orbital make-up of the electronic states", "method": {"name": "r²SCAN, with Löwdin's projections of the states", "program": "our DFT code", "known_error": "In our tests on 61 crystals, our DFT code and VASP agreed within 0.05 eV on a centre and 1 point on a share nine times in ten, but another choice of orbitals often changes a share by 10 to 60% of itself, and typically moves a centre by 0.1 eV, or by 0.3 for an early metal's d and 0.7 for a metal's p."}, "notes": ["Our DFT code projects the states on free atoms' orbitals, made orthogonal by Löwdin's method, and our own script averages over energy, so counts and shares are approximate.", "A shell's centre is the mean energy of the middle 80% of its filled states, over all its element's atoms, and its marks are the means around their 10% and 90% points. Its count includes its share of the bonds, so a formally empty shell has one too.", "What a shell has below the lowest energy that is counted, as in the 2s bands of N, O and F, is left out, so its count can be short.", "Energies are from the valence-band top, and states are counted down to −12 eV. A shell may have gaps between its marks, so its centre is a mean and needn't be a level. Weight in a distant band can pull a mark far out, and the centre too.", "The shares of the highest filled and the lowest empty state are means over any states that are degenerate with them. Those within 0.3 eV can differ, since a flatter band nearby can outweigh that state.", "The rest of the states lies in shells that aren't named, such as most elements' outer s, or in no orbital, as between the atoms. Most metals' empty p shells aren't projected on, so their neighbours' counts and shares take in part of that weight.", "The remaining notes are on the crystal's structure and ground state.", "r²SCAN puts Cu's and Ag's filled d levels too high, so such a compound's gap is typically 0.8 to 1.5 eV too narrow, and can close."], "values": {"filled_shells": {"Ag 4d": {"electrons_per_atom": 9.9, "centre_eV": -1.41, "lower_mark_eV": -3.3, "upper_mark_eV": -0.5}, "V 3d": {"electrons_per_atom": 2.9, "centre_eV": -4.05, "lower_mark_eV": -6.2, "upper_mark_eV": -1.2}, "P 3p": {"electrons_per_atom": 1.0, "centre_eV": -6.01, "lower_mark_eV": -7.0, "upper_mark_eV": -2.9}, "O 2p": {"electrons_per_atom": 4.9, "centre_eV": -3.61, "lower_mark_eV": -6.7, "upper_mark_eV": -1.0}}, "shares_within_0.3_eV_of_the_valence_band_top_percent": {"Ag 4d": 55, "O 2p": 41, "V 3d": 1, "the rest": 3}, "shares_within_0.3_eV_of_the_conduction_band_bottom_percent": {"V 3d": 71, "O 2p": 19, "Ag 4d": 1, "P 3p": 1, "the rest": 7}, "shares_of_the_highest_filled_state_percent": {"Ag 4d": 57, "O 2p": 40, "the rest": 2}, "shares_of_the_lowest_empty_state_percent": {"V 3d": 73, "O 2p": 16, "Ag 4d": 1, "P 3p": 1, "the rest": 9}}, "structure": {"cell": {"a": 12.332, "b": 6.25, "c": 6.332, "beta": 90.44}, "sites": [["Ag", "8j", 0.1184, 0.2442, 0.1168], ["V", "4i", 0.3838, 0, 0.4111], ["P", "4i", 0.1523, 0, 0.6488], ["O", "4i", 0.0944, 0, 0.8613], ["O", "4i", 0.2768, 0, 0.678], ["O", "4i", 0.298, 0, 0.2151], ["O", "4i", 0.4934, 0, 0.7063], ["O", "8j", 0.1186, 0.1983, 0.5189]], "relaxed_in": "r²SCAN", "starting_structure": "a measured one from the Crystallography Open Database"}, "ground_state": {"method": "r²SCAN", "program": "our DFT code", "energy_above_hull_meV_per_atom": 0, "magnetic_order": "none"}, "run_times": {"this_property": ["Our DFT code, r²SCAN single point with density of states (20 atoms, 100 k-points, 900-point k-mesh for the density of states): 26 s on 16 vCPUs (AMD EPYC)."]}}